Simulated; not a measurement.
{"formula": "SrFeO2Br", "space_group": "C2/m", "property": "refractive index and optical absorption", "method": {"name": "r²SCAN+U by independent particles, moved to HSE06's gap, without excitons, local fields, phonons or spin–orbit coupling", "program": "dft", "known_error": "We have no test on magnets, and in our tests on 54 other crystals with direct gaps over 1.2 eV, it missed the refractive index measured below the gap by 3% on average."}, "notes": ["In a magnet one shift for all transitions is crude, and those within an ion's own shell, which colour many such crystals, are missing. Its magnetic order, with its orbitals, has less symmetry than the given structure, and so adds to any difference between polarisations. Domains, or warmth, would average that part out.", "The onsets share the error of HSE06's gap. In our tests on 44 magnetic insulators of 3d metals, HSE06 missed the measured gap, mostly an edge of absorption, by 0.7 eV on average, and was usually too wide.", "The remaining notes are on the crystal's structure and ground state.", "In our tests on oxides, the gap in r²SCAN with a U missed measured ones by 0.5 eV on average, and was about as often too wide as too narrow.", "r²SCAN+U can choose the wrong magnetic order, or give one to a crystal that really has none."], "caution": "The crystal's structure or ground state is in some doubt; see the notes after the results.", "structure": {"cell": {"a": 10.238, "b": 3.959, "c": 9.675, "beta": 102.49}, "sites": [["Sr", "4i", 0.1024, 0, 0.2764], ["Fe", "4i", 0.3622, 0, 0.9996], ["O", "4i", 0.183, 0, 0.0432], ["O", "4i", 0.4783, 0, 0.8573], ["Br", "4i", 0.1629, 0, 0.6241]], "relaxed_in": "r²SCAN+U (U = 2.5 eV on Fe)", "starting_structure": "a calculated one, made by putting other elements into a structure from the Materials Project or the Crystallography Open Database and relaxing it with the learned potential PET-OMat"}, "values": {"refractive_index_at_long_wavelengths": 1.9, "electronic_permittivity": 3.6, "refractive_index_at_589_nm": 1.95, "refractive_index_at_589_nm_by_polarisation": {"nearly perpendicular to the ab plane": 1.87, "at 44° from b": 1.99, "at 44° from a": 2.0}, "birefringence_at_long_wavelengths": 0.11, "birefringence_at_589_nm": 0.133, "abbe_number": 21, "onset_of_direct_absorption_at_1_per_μm_eV": 3.64, "onset_above_band_gap_eV": 0.0, "onset_of_direct_absorption_at_10_per_μm_eV": 3.87, "direct_absorption_at_589_nm_per_μm": 0, "efficiency_of_an_ideal_solar_cell_0.5_μm_thick_by_direct_absorption_percent": 0.7}, "ground_state": {"method": "r²SCAN+U", "program": "dft", "energy_above_hull_meV_per_atom": 19, "magnetic_order": "antiferromagnetic"}, "notes_on_the_results": {"notes": ["Every transition is moved up by 1.00 eV, which makes the least direct gap 3.64 eV, as in HSE06. That is also its band gap.", "The transition across r²SCAN+U's least direct gap is weak: its Kane energy 2|p|²/m is 0.09 eV, as a mean over polarisations. No transition at that point up to 3.0 eV higher has a mean Kane energy of 1 eV.", "Some polarisation reaches 1 per μm at 3.64 eV, and at 4.08 eV all of them do, a spread of 0.44 eV. The first polarisation lies at 27° from a and the last at 47° from a, 26° apart. In between, the strongest absorption falls back to 1.1 per μm, at 4.04 eV.", "Up to 11 eV, the mean ε₂, smoothed by 0.1 eV, has peaks of 1.2 at 3.9 eV, 3.0 at 5.3 eV and 5.1 at 9.6 eV.", "The remaining notes are on the crystal's structure and ground state.", "In its magnetic order, a distortion shifts atoms by up to 0.01 Å, which is averaged out in the structure that is given."]}, "run_times": {"this_property": ["HSE06 single point with band energies (20 atoms, 24 k-points, bands at 4 k-points, spin-polarised): 2.0 min on 16 vCPUs (Intel Xeon).", "r²SCAN+U single point with independent-particle optics (20 atoms, 112 k-points, 205 bands, k·p interpolation between the k-points, spin-polarised): 3.1 min on 16 vCPUs (Intel Xeon).", "r²SCAN+U single point with independent-particle optics (20 atoms, 112 k-points, 1 k-point for the optics, 76 empty bands, spin-polarised): 96 s on 16 vCPUs (Intel Xeon).", "Together these used 1.8 vCPU-hours."]}}